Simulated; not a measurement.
{"series": "Core levels of the products of the adsorption of AcOH on the metals, nitrides and oxides that meet in selective deposition", "what_changes": "the surface", "about": "These values are gathered from the members' own records, and the series may have further members that aren't given here. A pair of members is compared in the methods that have both. The methods disagree on it if two put it in opposite orders, each by more than any stated margin, and it's otherwise too close to tell if one is within that margin. Signs are counted likewise. A percentage is null where the mean size is within the margin. Agreement between methods doesn't show that they're right.", "quantities": [{"quantity": "shift from free AcOH's O bonded to C, in eV", "methods_and_checks": ["Plane-wave PAW DFT in VASP 6.6.1, as the difference of total energies with and without a core hole, corrected on a surface for the hole's periodic images. Each functional takes the same structure, which r²SCAN+rVV10 in our DFT code relaxed, mostly from a learned potential's proposal. Each element's binding energies are tied to one measured line, so the functionals' agreement on their size shows little, and it's their changes between members that test them. The runs have a frozen core, and on our test molecules r²SCAN's 2p shifts of Al, Si, P and S were on average 6 to 7% larger than all-electron PySCF's, by up to 0.6 eV, and some metals' were off by as large a share or more. A small shift whose initial- and final-state parts nearly cancel can be off by a larger one. A member with unlike atoms of an element gives the sort that its note names. Unless the quantity names an element, that atom can be of another element from one member to the next, as the one that binds comes first. Outside metals each face has its own zero, its vacuum level, so a change of binding energy between faces includes that of their potentials, and spectra wouldn't show it as it stands. Members can differ in their site and coverage, and their own records have the known errors."], "members": [{"member": "bare W(110)", "note": "1s of O, bonded to 3 W of the surface; counted from free AcOH's O bonded to C; its sort is unchecked against measurements", "r²SCAN": -2.81, "RPBE": -2.86, "PBEsol": -2.59}, {"member": "Si(100)-(2×1), with one H on each dimer atom", "note": "1s of O in C2H4O2, bonded to C, and to Si of the surface; counted from free AcOH's O bonded to C", "HSE06": -1.85}, {"member": "hydroxylated monoclinic HfO₂(-111), with 2.3 terminal OH and 2.3 bridging OH per nm²", "note": "1s of O in C2H3O2, bonded to C, and to Hf of the surface; counted from free AcOH's O bonded to C; its sort is unchecked against measurements", "r²SCAN": -0.96, "HSE06": -0.99, "PBEsol": -1.02}, {"member": "amorphous SiO₂ with 4.1 Si–CH₃ per nm²", "note": "1s of O in C2H4O2, bonded to C, and to Si of the surface; counted from free AcOH's O bonded to C; its sort is unchecked against measurements", "HSE06": -1.49, "PBEsol": -1.47}, {"member": "α-cristobalite SiO₂(101) with 2.4 OSiMe₃ and 2.4 OH per nm²", "note": "1s of O in C2H4O2, bonded to C, and to Si of the surface; counted from free AcOH's O bonded to C; its sort is unchecked against measurements", "HSE06": -1.35, "PBEsol": -1.32}]}, {"quantity": "shift from free AcOH's C bonded to 2 O and C, in eV", "methods_and_checks": ["Plane-wave PAW DFT in VASP 6.6.1, as the difference of total energies with and without a core hole, corrected on a surface for the hole's periodic images. Each functional takes the same structure, which r²SCAN+rVV10 in our DFT code relaxed, mostly from a learned potential's proposal. Each element's binding energies are tied to one measured line, so the functionals' agreement on their size shows little, and it's their changes between members that test them. The runs have a frozen core, and on our test molecules r²SCAN's 2p shifts of Al, Si, P and S were on average 6 to 7% larger than all-electron PySCF's, by up to 0.6 eV, and some metals' were off by as large a share or more. A small shift whose initial- and final-state parts nearly cancel can be off by a larger one. A member with unlike atoms of an element gives the sort that its note names. Unless the quantity names an element, that atom can be of another element from one member to the next, as the one that binds comes first. Outside metals each face has its own zero, its vacuum level, so a change of binding energy between faces includes that of their potentials, and spectra wouldn't show it as it stands. Members can differ in their site and coverage, and their own records have the known errors."], "members": [{"member": "bare W(110)", "note": "1s of C in C2H4O, bonded to O and C, and to 3 W of the surface; counted from free AcOH's C bonded to 2 O and C; its sort is unchecked against measurements", "r²SCAN": -5.59, "RPBE": -5.48, "PBEsol": -5.25}, {"member": "Si(100)-(2×1), with one H on each dimer atom", "note": "1s of C in C2H4O2, bonded to 2 O and C, and to Si of the surface; counted from free AcOH's C bonded to 2 O and C", "r²SCAN": -3.28, "HSE06": -3.42, "PBEsol": -3.16}, {"member": "hydroxylated monoclinic HfO₂(-111), with 2.3 terminal OH and 2.3 bridging OH per nm²", "note": "1s of C in C2H3O2, bonded to 2 O and C; counted from free AcOH's C bonded to 2 O and C; its own record has a doubt; its sort is unchecked against measurements. Its energy was slow to settle, probably as electrons drifted into a level that the hole pulls down, so every functional's value may include some or all of that transfer.", "HSE06": -1.21, "PBEsol": -1.4}, {"member": "amorphous SiO₂ with 4.1 Si–CH₃ per nm²", "note": "1s of C in C2H4O2, bonded to 2 O and C, and to C of the surface; counted from free AcOH's C bonded to 2 O and C; its sort is unchecked against measurements", "r²SCAN": -2.44, "HSE06": -2.55, "PBEsol": -2.38}, {"member": "α-cristobalite SiO₂(101) with 2.4 OSiMe₃ and 2.4 OH per nm²", "note": "1s of C in C2H4O2, bonded to 2 O and C, and to C of the surface; counted from free AcOH's C bonded to 2 O and C; its sort is unchecked against measurements", "r²SCAN": -2.19, "HSE06": -2.31, "PBEsol": -2.13}]}, {"quantity": "shift from free AcOH's O bonded to H and C, in eV", "methods_and_checks": ["Plane-wave PAW DFT in VASP 6.6.1, as the difference of total energies with and without a core hole, corrected on a surface for the hole's periodic images. Each functional takes the same structure, which r²SCAN+rVV10 in our DFT code relaxed, mostly from a learned potential's proposal. Each element's binding energies are tied to one measured line, so the functionals' agreement on their size shows little, and it's their changes between members that test them. The runs have a frozen core, and on our test molecules r²SCAN's 2p shifts of Al, Si, P and S were on average 6 to 7% larger than all-electron PySCF's, by up to 0.6 eV, and some metals' were off by as large a share or more. A small shift whose initial- and final-state parts nearly cancel can be off by a larger one. A member with unlike atoms of an element gives the sort that its note names. Unless the quantity names an element, that atom can be of another element from one member to the next, as the one that binds comes first. Outside metals each face has its own zero, its vacuum level, so a change of binding energy between faces includes that of their potentials, and spectra wouldn't show it as it stands. Members can differ in their site and coverage, and their own records have the known errors."], "members": [{"member": "bare W(110)", "note": "1s of O in C2H4O, bonded to H and C, and to W of the surface; counted from free AcOH's O bonded to H and C; its sort is unchecked against measurements", "r²SCAN": -2.37, "RPBE": -2.48, "PBEsol": -2.28}, {"member": "Si(100)-(2×1), with one H on each dimer atom", "note": "1s of O in C2H4O2, bonded to H and C; counted from free AcOH's O bonded to H and C", "r²SCAN": -2.53, "HSE06": -2.58, "PBEsol": -2.52}, {"member": "amorphous SiO₂ with 4.1 Si–CH₃ per nm²", "note": "1s of O in C2H4O2, bonded to H and C; counted from free AcOH's O bonded to H and C; its sort is unchecked against measurements", "r²SCAN": -2.93, "HSE06": -2.95, "PBEsol": -2.95}, {"member": "α-cristobalite SiO₂(101) with 2.4 OSiMe₃ and 2.4 OH per nm²", "note": "1s of O in C2H4O2, bonded to H and C; counted from free AcOH's O bonded to H and C; its sort is unchecked against measurements", "r²SCAN": -2.58, "HSE06": -2.61, "PBEsol": -2.6}], "agreement": {"margin": 0.1, "all methods": {"on_each_member's_sign": {"agree": 4, "disagree": 0}, "on_each_pair's_order": {"agree": 5, "disagree": 0, "too_close_to_tell": 1}}, "PBEsol against r²SCAN": {"on_each_member's_sign": {"agree": 4, "disagree": 0}, "on_each_pair's_order": {"agree": 5, "disagree": 0, "too_close_to_tell": 1}, "mean_difference": 0.015, "mean_absolute_difference_as_percent_of_the_mean_size": 1.3, "mean_absolute_difference_in_changes_between_members_as_percent_of_their_mean_size": 20.8}, "HSE06 against r²SCAN": {"on_each_member's_sign": {"agree": 3, "disagree": 0}, "on_each_pair's_order": {"agree": 2, "disagree": 0, "too_close_to_tell": 1}, "mean_difference": -0.0333, "mean_absolute_difference_as_percent_of_the_mean_size": 1.2, "mean_absolute_difference_in_changes_between_members_as_percent_of_their_mean_size": 7.5}}}, {"quantity": "shift from free AcOH's C bonded to 3 H and C, in eV", "methods_and_checks": ["Plane-wave PAW DFT in VASP 6.6.1, as the difference of total energies with and without a core hole, corrected on a surface for the hole's periodic images. Each functional takes the same structure, which r²SCAN+rVV10 in our DFT code relaxed, mostly from a learned potential's proposal. Each element's binding energies are tied to one measured line, so the functionals' agreement on their size shows little, and it's their changes between members that test them. The runs have a frozen core, and on our test molecules r²SCAN's 2p shifts of Al, Si, P and S were on average 6 to 7% larger than all-electron PySCF's, by up to 0.6 eV, and some metals' were off by as large a share or more. A small shift whose initial- and final-state parts nearly cancel can be off by a larger one. A member with unlike atoms of an element gives the sort that its note names. Unless the quantity names an element, that atom can be of another element from one member to the next, as the one that binds comes first. Outside metals each face has its own zero, its vacuum level, so a change of binding energy between faces includes that of their potentials, and spectra wouldn't show it as it stands. Members can differ in their site and coverage, and their own records have the known errors."], "members": [{"member": "bare W(110)", "note": "1s of C in C2H4O, bonded to 3 H and C, and to W of the surface; counted from free AcOH's C bonded to 3 H and C; its sort is unchecked against measurements", "r²SCAN": -1.81, "RPBE": -1.94, "PBEsol": -1.77}, {"member": "Si(100)-(2×1), with one H on each dimer atom", "note": "1s of C in C2H4O2, bonded to 3 H and C; counted from free AcOH's C bonded to 3 H and C", "r²SCAN": -1.88, "HSE06": -1.92, "PBEsol": -1.87}, {"member": "hydroxylated monoclinic HfO₂(-111), with 2.3 terminal OH and 2.3 bridging OH per nm²", "note": "1s of C in C2H3O2, bonded to 3 H and C; counted from free AcOH's C bonded to 3 H and C; its sort is unchecked against measurements", "r²SCAN": -0.86, "HSE06": -0.83, "PBEsol": -0.91}, {"member": "amorphous SiO₂ with 4.1 Si–CH₃ per nm²", "note": "1s of C in C2H4O2, bonded to 3 H and C; counted from free AcOH's C bonded to 3 H and C; its sort is unchecked against measurements", "r²SCAN": -1.99, "HSE06": -2.01, "PBEsol": -1.99}, {"member": "α-cristobalite SiO₂(101) with 2.4 OSiMe₃ and 2.4 OH per nm²", "note": "1s of C in C2H4O2, bonded to 3 H and C; counted from free AcOH's C bonded to 3 H and C; its sort is unchecked against measurements", "r²SCAN": -1.71, "HSE06": -1.74, "PBEsol": -1.74}], "agreement": {"margin": 0.1, "all methods": {"on_each_member's_sign": {"agree": 5, "disagree": 0}, "on_each_pair's_order": {"agree": 7, "disagree": 0, "too_close_to_tell": 3}}, "PBEsol against r²SCAN": {"on_each_member's_sign": {"agree": 5, "disagree": 0}, "on_each_pair's_order": {"agree": 8, "disagree": 0, "too_close_to_tell": 2}, "mean_difference": -0.006, "mean_absolute_difference_as_percent_of_the_mean_size": 1.6, "mean_absolute_difference_in_changes_between_members_as_percent_of_their_mean_size": 9.1}, "HSE06 against r²SCAN": {"on_each_member's_sign": {"agree": 4, "disagree": 0}, "on_each_pair's_order": {"agree": 5, "disagree": 0, "too_close_to_tell": 1}, "mean_difference": -0.015, "mean_absolute_difference_as_percent_of_the_mean_size": 1.9, "mean_absolute_difference_in_changes_between_members_as_percent_of_their_mean_size": 6.2}}}, {"quantity": "shift from the substrate's own line, of a surface atom that the species has changed, in eV", "methods_and_checks": ["Plane-wave PAW DFT in VASP 6.6.1, as the difference of total energies with and without a core hole, corrected on a surface for the hole's periodic images. Each functional takes the same structure, which r²SCAN+rVV10 in our DFT code relaxed, mostly from a learned potential's proposal. Each element's binding energies are tied to one measured line, so the functionals' agreement on their size shows little, and it's their changes between members that test them. The runs have a frozen core, and on our test molecules r²SCAN's 2p shifts of Al, Si, P and S were on average 6 to 7% larger than all-electron PySCF's, by up to 0.6 eV, and some metals' were off by as large a share or more. A small shift whose initial- and final-state parts nearly cancel can be off by a larger one. A member with unlike atoms of an element gives the sort that its note names. Unless the quantity names an element, that atom can be of another element from one member to the next, as the one that binds comes first. Outside metals each face has its own zero, its vacuum level, so a change of binding energy between faces includes that of their potentials, and spectra wouldn't show it as it stands. Members can differ in their site and coverage, and their own records have the known errors."], "members": [{"member": "bare W(110)", "note": "4f7/2 of surface W bonded to 10 W, and to O of the species; its sort is unchecked against measurements", "r²SCAN": -0.08, "RPBE": -0.1, "PBEsol": -0.09}, {"member": "Si(100)-(2×1), with one H on each dimer atom", "note": "2p3/2 of surface Si bonded to H and 2 Si, and to O of the species", "r²SCAN": 1.15, "HSE06": 1.13, "PBEsol": 1.01}, {"member": "hydroxylated monoclinic HfO₂(-111), with 2.3 terminal OH and 2.3 bridging OH per nm²", "note": "4f7/2 of surface Hf bonded to 6 O, and to O of the species; its sort is unchecked against measurements", "r²SCAN": 0.12, "HSE06": 0.14, "PBEsol": 0.12}, {"member": "amorphous SiO₂ with 4.1 Si–CH₃ per nm²", "note": "2p3/2 of surface Si bonded to 2 O and C, and to O of the species; its sort is unchecked against measurements", "r²SCAN": -1.02, "HSE06": -1.01, "PBEsol": -0.94}, {"member": "α-cristobalite SiO₂(101) with 2.4 OSiMe₃ and 2.4 OH per nm²", "note": "2p3/2 of surface Si bonded to O and 2 C, and to O of the species; its sort is unchecked against measurements", "r²SCAN": -1.32, "HSE06": -1.32, "PBEsol": -1.18}], "agreement": {"margin": 0.1, "all methods": {"on_each_member's_sign": {"agree": 4, "disagree": 0, "too_close_to_tell": 1}, "on_each_pair's_order": {"agree": 10, "disagree": 0}}, "PBEsol against r²SCAN": {"on_each_member's_sign": {"agree": 4, "disagree": 0, "too_close_to_tell": 1}, "on_each_pair's_order": {"agree": 10, "disagree": 0}, "mean_difference": 0.014, "mean_absolute_difference_as_percent_of_the_mean_size": 10.0, "mean_absolute_difference_in_changes_between_members_as_percent_of_their_mean_size": 10.7}, "HSE06 against r²SCAN": {"on_each_member's_sign": {"agree": 4, "disagree": 0}, "on_each_pair's_order": {"agree": 6, "disagree": 0}, "mean_difference": 0.0025, "mean_absolute_difference_as_percent_of_the_mean_size": 1.4, "mean_absolute_difference_in_changes_between_members_as_percent_of_their_mean_size": 1.5}}}, {"quantity": "O 1s binding energy from the clean face's vacuum level, in eV", "methods_and_checks": ["Plane-wave PAW DFT in VASP 6.6.1, as the difference of total energies with and without a core hole, corrected on a surface for the hole's periodic images. Each functional takes the same structure, which r²SCAN+rVV10 in our DFT code relaxed, mostly from a learned potential's proposal. Each element's binding energies are tied to one measured line, so the functionals' agreement on their size shows little, and it's their changes between members that test them. The runs have a frozen core, and on our test molecules r²SCAN's 2p shifts of Al, Si, P and S were on average 6 to 7% larger than all-electron PySCF's, by up to 0.6 eV, and some metals' were off by as large a share or more. A small shift whose initial- and final-state parts nearly cancel can be off by a larger one. A member with unlike atoms of an element gives the sort that its note names. Unless the quantity names an element, that atom can be of another element from one member to the next, as the one that binds comes first. Outside metals each face has its own zero, its vacuum level, so a change of binding energy between faces includes that of their potentials, and spectra wouldn't show it as it stands. Members can differ in their site and coverage, and their own records have the known errors."], "members": [{"member": "Si(100)-(2×1), with one H on each dimer atom", "note": "1s of O in C2H4O2, bonded to C, and to Si of the surface", "r²SCAN": 536.41, "HSE06": 536.35, "PBEsol": 536.48}, {"member": "hydroxylated monoclinic HfO₂(-111), with 2.3 terminal OH and 2.3 bridging OH per nm²", "note": "1s of O in C2H3O2, bonded to C, and to Hf of the surface; its sort is unchecked against measurements", "r²SCAN": 537.22, "HSE06": 537.21, "PBEsol": 537.24}, {"member": "amorphous SiO₂ with 4.1 Si–CH₃ per nm²", "note": "1s of O in C2H4O2, bonded to C, and to Si of the surface; its sort is unchecked against measurements", "r²SCAN": 536.73, "HSE06": 536.71, "PBEsol": 536.79}, {"member": "α-cristobalite SiO₂(101) with 2.4 OSiMe₃ and 2.4 OH per nm²", "note": "1s of O in C2H4O2, bonded to C, and to Si of the surface; its sort is unchecked against measurements", "r²SCAN": 536.88, "HSE06": 536.85, "PBEsol": 536.94}], "agreement": {"margin": 0.1, "all methods": {"on_each_member's_sign": {"agree": 4, "disagree": 0}, "on_each_pair's_order": {"agree": 6, "disagree": 0}}, "HSE06 against r²SCAN": {"on_each_member's_sign": {"agree": 4, "disagree": 0}, "on_each_pair's_order": {"agree": 6, "disagree": 0}, "mean_difference": -0.03, "mean_absolute_difference_as_percent_of_the_mean_size": 0.0, "mean_absolute_difference_in_changes_between_members_as_percent_of_their_mean_size": 6.2}, "PBEsol against r²SCAN": {"on_each_member's_sign": {"agree": 4, "disagree": 0}, "on_each_pair's_order": {"agree": 6, "disagree": 0}, "mean_difference": 0.0525, "mean_absolute_difference_as_percent_of_the_mean_size": 0.0, "mean_absolute_difference_in_changes_between_members_as_percent_of_their_mean_size": 5.8}}}, {"quantity": "C 1s binding energy from the clean face's vacuum level, in eV", "methods_and_checks": ["Plane-wave PAW DFT in VASP 6.6.1, as the difference of total energies with and without a core hole, corrected on a surface for the hole's periodic images. Each functional takes the same structure, which r²SCAN+rVV10 in our DFT code relaxed, mostly from a learned potential's proposal. Each element's binding energies are tied to one measured line, so the functionals' agreement on their size shows little, and it's their changes between members that test them. The runs have a frozen core, and on our test molecules r²SCAN's 2p shifts of Al, Si, P and S were on average 6 to 7% larger than all-electron PySCF's, by up to 0.6 eV, and some metals' were off by as large a share or more. A small shift whose initial- and final-state parts nearly cancel can be off by a larger one. A member with unlike atoms of an element gives the sort that its note names. Unless the quantity names an element, that atom can be of another element from one member to the next, as the one that binds comes first. Outside metals each face has its own zero, its vacuum level, so a change of binding energy between faces includes that of their potentials, and spectra wouldn't show it as it stands. Members can differ in their site and coverage, and their own records have the known errors."], "members": [{"member": "Si(100)-(2×1), with one H on each dimer atom", "note": "1s of C in C2H4O2, bonded to 2 O and C, and to Si of the surface", "r²SCAN": 291.98, "HSE06": 292.06, "PBEsol": 292.0}, {"member": "hydroxylated monoclinic HfO₂(-111), with 2.3 terminal OH and 2.3 bridging OH per nm²", "note": "1s of C in C2H3O2, bonded to 2 O and C; its own record has a doubt; its sort is unchecked against measurements. Its energy was slow to settle, probably as electrons drifted into a level that the hole pulls down, so every functional's value may include some or all of that transfer.", "r²SCAN": 293.95, "HSE06": 294.27, "PBEsol": 293.76}, {"member": "amorphous SiO₂ with 4.1 Si–CH₃ per nm²", "note": "1s of C in C2H4O2, bonded to 2 O and C, and to C of the surface; its sort is unchecked against measurements", "r²SCAN": 292.82, "HSE06": 292.93, "PBEsol": 292.79}, {"member": "α-cristobalite SiO₂(101) with 2.4 OSiMe₃ and 2.4 OH per nm²", "note": "1s of C in C2H4O2, bonded to 2 O and C, and to C of the surface; its sort is unchecked against measurements", "r²SCAN": 293.07, "HSE06": 293.17, "PBEsol": 293.04}], "agreement": {"margin": 0.1, "all methods": {"on_each_member's_sign": {"agree": 4, "disagree": 0}, "on_each_pair's_order": {"agree": 6, "disagree": 0}}, "HSE06 against r²SCAN": {"on_each_member's_sign": {"agree": 4, "disagree": 0}, "on_each_pair's_order": {"agree": 6, "disagree": 0}, "mean_difference": 0.153, "mean_absolute_difference_as_percent_of_the_mean_size": 0.1, "mean_absolute_difference_in_changes_between_members_as_percent_of_their_mean_size": 11.9}, "PBEsol against r²SCAN": {"on_each_member's_sign": {"agree": 4, "disagree": 0}, "on_each_pair's_order": {"agree": 6, "disagree": 0}, "mean_difference": -0.0575, "mean_absolute_difference_as_percent_of_the_mean_size": 0.0, "mean_absolute_difference_in_changes_between_members_as_percent_of_their_mean_size": 10.2}}}]}